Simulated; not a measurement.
{"formula": "VCuGaAl", "space_group": "Pmmm", "property": "orbital make-up of the electronic states", "method": {"name": "r²SCAN, with Löwdin's projections of the states", "program": "our DFT code", "known_error": "In our tests on 61 crystals, our DFT code and VASP agreed within 0.05 eV on a centre and 1 point on a share nine times in ten, but another choice of orbitals often changes a share by 10 to 60% of itself, and typically moves a centre by 0.1 eV, or by 0.3 for an early metal's d and 0.7 for a metal's p."}, "notes": ["Our DFT code projects the states on free atoms' orbitals, made orthogonal by Löwdin's method, and our own script averages over energy, so counts and shares are approximate.", "A shell's centre is the mean energy of the middle 80% of its filled states, over all its element's atoms, and its marks are the means around their 10% and 90% points. Its count includes its share of the bonds, so a formally empty shell has one too.", "Energies are from the Fermi level, and states are counted down to −12 eV, or −17 for V 3d, Ga 4s, Ga 4p and Al 3p. A shell may have gaps between its marks, so its centre is a mean and needn't be a level. Weight in a distant band can pull a mark far out, and the centre too.", "Densities of states are of both spins, and are converged to about 5%, except beside narrow peaks and in dips. Those at the Fermi level are averaged over about 0.1 eV, so beside a steep edge they take in its tail.", "The rest of the states lies in shells that aren't named, such as most elements' outer s, or in no orbital, as between the atoms. Most metals' empty p shells aren't projected on, so their neighbours' counts and shares take in part of that weight."], "structure": {"cell": {"a": 3.615, "b": 3.812, "c": 3.872}, "sites": [["V", "1a", 0, 0, 0], ["Cu", "1g", 0, 0.5, 0.5], ["Ga", "1f", 0.5, 0.5, 0], ["Al", "1d", 0.5, 0, 0.5]], "relaxed_in": "r²SCAN", "starting_structure": "a calculated one from the Alexandria database"}, "values": {"filled_shells": {"V 3d": {"electrons_per_atom": 4.2, "centre_eV": -1.7, "lower_mark_eV": -4.7, "upper_mark_eV": -0.3}, "Cu 3d": {"electrons_per_atom": 9.7, "centre_eV": -3.67, "lower_mark_eV": -4.6, "upper_mark_eV": -2.3}, "Ga 4s": {"electrons_per_atom": 1.1, "centre_eV": -7.48, "lower_mark_eV": -10.2, "upper_mark_eV": -2.9}, "Ga 4p": {"electrons_per_atom": 2.5, "centre_eV": -4.04, "lower_mark_eV": -7.9, "upper_mark_eV": -1.3}, "Al 3p": {"electrons_per_atom": 2.3, "centre_eV": -4.24, "lower_mark_eV": -8.9, "upper_mark_eV": -1.2}}, "states_at_the_fermi_level_per_eV_per_atom": 0.29, "mean_states_per_eV_per_atom_in_ranges_from_the_fermi_level": {"−1.5 to 0 eV": 0.53, "−0.3 to 0 eV": 0.39, "0 to 0.3 eV": 0.26, "0 to 1.5 eV": 0.66}, "shares_at_the_fermi_level_percent": {"V 3d": 74, "Ga 4p": 8, "Al 3p": 6, "Cu 3d": 5, "the rest": 7}, "states_at_the_fermi_level_per_eV_per_atom_of_its_element": {"V 3d": 0.85, "Cu 3d": 0.062, "Ga 4s": 0.005, "Ga 4p": 0.089, "Al 3p": 0.064}}, "ground_state": {"method": "r²SCAN", "program": "our DFT code", "energy_above_hull_meV_per_atom": 25, "magnetic_order": "none"}, "notes_on_the_results": {"notes": ["Within 1.5 eV of the Fermi level the density of states, per eV and atom and averaged over about 0.1 eV, is highest (1.02) at +0.80 eV. Within 1.5 eV of the Fermi level it is lowest (0.26) at +0.10 eV."]}, "run_times": {"this_property": ["Our DFT code, r²SCAN single point with density of states (4 atoms, 810 k-points, 5,202-point k-mesh for the density of states): 36 s on 4 vCPUs (AMD EPYC)."]}}